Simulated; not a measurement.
{"formula": "Ba2Cu2CrF12", "space_group": "P-1", "property": "magnetic ground state among collinear orders", "method": {"name": "r²SCAN+U (U = 1 eV on Cr)", "program": "dft", "known_error": "On oxides and halides with a U in our tests, it told rightly whether a magnet has a net moment or is an antiferromagnet in 158 of 184, missed measured ordered moments by 0.3 μB on average, and gave an order to 10 of 11 that really have none. Its competing phases and elements may have used any of our builds. Put on one zero, their energies agreed within 0.13 meV per atom in nine of ten, but about one magnetic run in fifty ended in another state."}, "notes": ["The moments are spins alone, and a site's is that within a sphere whose radius is about 0.4 of its atom's shortest bond.", "A label such as F2 counts that element's sites, in the structure's order."], "caution": "Some of these results are doubtful; see the notes after them.", "values": {"magnetic_order": "antiferromagnetic", "kind_of_order_is_decided_in_this_method": true, "net_moment_μB_per_formula_unit": 0.0, "site_moments_μB": {"Cu": [0.98, -0.98], "Cr": [2.3, -2.3], "F2": [0.05, -0.05], "F3": [0.13, -0.13], "F4": [0.1, -0.1], "F5": [0.05, -0.05], "F6": [0.09, -0.09]}, "list_of_orders": [{"order": "the ground state's order (spins opposed in none of the Cu–Cu pairs at 3.06 Å, all of the Cr–Cu pairs at 3.53 Å, none at 5.57 Å and half of the Cu–Cu pairs at 5.58 Å)", "energy_meV_per_magnetic_atom": -34}, {"order": "Cr opposed to Cu (spins opposed in none of the Cu–Cu pairs at 3.06 Å, all of the Cr–Cu pairs at 3.53 Å, all at 5.57 Å and none of the Cu–Cu pairs at 5.58 Å)", "energy_meV_per_magnetic_atom": -33}, {"order": "spins opposed in none of the Cu–Cu pairs at 3.06 Å, half of the Cr–Cu pairs at 3.53 Å, all at 5.57 Å and half of the Cu–Cu pairs at 5.58 Å", "energy_meV_per_magnetic_atom": -20}, {"order": "parallel spins", "energy_meV_per_magnetic_atom": 0}, {"order": "spins opposed in all of the Cu–Cu pairs at 3.06 Å, all of the Cr–Cu pairs at 3.53 Å, none at 5.57 Å and all of the Cu–Cu pairs at 5.58 Å", "energy_meV_per_magnetic_atom": 4.5}]}, "structure": {"cell": {"a": 5.265, "b": 6.891, "c": 7.348, "alpha": 64.54, "beta": 70.34, "gamma": 73.69}, "sites": [["Ba", "2i", 0.2065, 0.2952, 0.2677], ["Cu", "2i", 0.4455, 0.7242, 0.3312], ["Cr", "1a", 0, 0, 0], ["F", "2i", 0.04, 0.7177, 0.0052], ["F", "2i", 0.0936, 0.8909, 0.2602], ["F", "2i", 0.2524, 0.4677, 0.5422], ["F", "2i", 0.3284, 0.8466, 0.5342], ["F", "2i", 0.3723, 0.0158, 0.8531], ["F", "2i", 0.4717, 0.4032, 0.8623]], "relaxed_in": "r²SCAN+U (U = 1 eV on Cr)", "starting_structure": "a guess, made by putting other elements into another crystal's structure, and relaxing or resizing it with learned potentials"}, "ground_state": {"method": "r²SCAN+U", "program": "dft", "energy_above_hull_meV_per_atom": 0}, "notes_on_the_results": {"notes": ["By their coarse meshes of k-points, the list's energies can be several meV off.", "In r²SCAN the crystal comes out ferrimagnetic instead.", "Spins are parallel out to 3.07 Å, and opposed in all of the Cr–Cu pairs at 3.52 Å and in none of the Cu–Cu pairs at 4.68 Å.", "This is the lowest state found from 18 collinear starts. The list's distances and energies, per Cu or Cr atom, are from rougher runs with fewer k-points, on the structure relaxed from parallel spins. With the two compared states relaxed and with the full k-points, this state lies 39 meV per Cu or Cr atom below parallel spins. The list leaves out further states, from −19.3 up.", "The electrons with a U may settle in several states, and this is the lowest that a search found in this cell.", "The crystal has moments on Cu, which has no U, and in our tests on such compounds so narrow a gap in r²SCAN+U was typically a seventh of HSE06's."]}}